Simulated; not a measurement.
{"formula": "Zr3TiMn8", "space_group": "P3m1", "property": "altermagnetism and spin splitting", "method": {"name": "r²SCAN", "program": "dft", "known_error": "Its classing of a given order agreed with a second analysis for all 137 antiferromagnets in our tests, so it is as sure as the calculated order and structure."}, "notes": ["The remaining notes are on the crystal's structure and ground state.", "A non-collinear magnetic order, of which none was calculated, may be lower.", "r²SCAN can give a metal moments that are too large, or that the real one lacks, and can choose the wrong order.", "r²SCAN's large moments on Mn made several metals' volumes over 5% too large in our tests."], "caution": "The crystal's structure or ground state is in some doubt; see the notes after the results.", "structure": {"cell": {"a": 5.185, "c": 8.28}, "sites": [["Zr", "1a", 0, 0, 0], ["Zr", "1a", 0, 0, 0.3666], ["Zr", "1b", "1/3", "2/3", 0.512], ["Ti", "1b", "1/3", "2/3", 0.8686], ["Mn", "1c", "2/3", "1/3", 0.4364], ["Mn", "1c", "2/3", "1/3", 0.9353], ["Mn", "3d", 0.4953, 0.5047, 0.1829], ["Mn", "3d", 0.8373, 0.1627, 0.69]], "relaxed_in": "r²SCAN", "starting_structure": "a calculated one from the Materials Project"}, "values": {"is_altermagnet": false, "largest_spin_moment_within_a_sphere_μB": 3.35}, "ground_state": {"method": "r²SCAN", "program": "dft", "energy_above_hull_meV_per_atom": 2, "magnetic_order": "antiferromagnetic"}, "notes_on_the_results": {"notes": ["In the calculated order, spins are opposed in 2/3 of the Mn3–Mn3 pairs at 2.52 Å and in 2/3 of the Mn4–Mn4 pairs at 2.53 Å. An element's sites are numbered as they come in the structure. The real crystal's pattern can be another.", "It isn't an altermagnet, since a translation takes one spin's atoms to the other's, which makes the two spins' bands the same at every k-point. None of the orders that were searched is one.", "The remaining notes are on the crystal's structure and ground state.", "In its magnetic order, a distortion strains the crystal by up to 1.3% and shifts atoms by up to 0.10 Å, which is averaged out in the structure that is given."]}}